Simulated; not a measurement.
{"formula": "Na3Zn2SbO6", "space_group": "C2/m", "property": "refractive index and optical absorption", "method": {"name": "r²SCAN by independent particles, moved to HSE06's gap, without excitons, local fields, phonons or spin–orbit coupling", "program": "dft", "known_error": "In our tests on 54 crystals with direct gaps over 1.2 eV, it missed the refractive index measured below the gap by 3% on average, while Abbe numbers were about a quarter too high, and absorption near the edge was often only half the measured."}, "notes": ["If p, d or f levels of Sb form a band edge, spin–orbit coupling mixes them, which can brighten a weak or forbidden transition, though not one that parity forbids, and can shrink the spread between polarisations.", "The onsets share the error of HSE06's gap. In our tests on 31 oxides and halides of Zn, Cd, Ga, In, Ge, Sn or Sb, HSE06's gap was nearly always narrower than the measured one, by 0.55 eV on average.", "The remaining notes are on the crystal's structure and ground state.", "The gap in r²SCAN is typically 20 to 30% too narrow, by our tests."], "values": {"refractive_index_at_long_wavelengths": 1.8, "electronic_permittivity": 3.24, "refractive_index_at_589_nm": 1.83, "refractive_index_at_589_nm_by_polarisation": {"perpendicular to the ab plane": 1.78, "along b": 1.85, "along a": 1.85}, "birefringence_at_long_wavelengths": 0.068, "birefringence_at_589_nm": 0.073, "abbe_number": 41, "onset_of_direct_absorption_at_1_per_μm_eV": 4.94, "onset_above_band_gap_eV": 0.95, "onset_of_direct_absorption_at_10_per_μm_eV": 5.36, "direct_absorption_at_589_nm_per_μm": 0, "efficiency_of_an_ideal_solar_cell_0.5_μm_thick_by_direct_absorption_percent": 0.0}, "structure": {"cell": {"a": 5.364, "b": 9.272, "c": 5.64, "beta": 108.56}, "sites": [["Na", "2a", 0, 0, 0], ["Na", "4g", 0, 0.3257, 0], ["Zn", "4h", 0, 0.166, 0.5], ["Sb", "2d", 0, 0.5, 0.5], ["O", "4i", 0.2559, 0, 0.706], ["O", "8j", 0.2255, 0.343, 0.7072]], "relaxed_in": "r²SCAN", "starting_structure": "a calculated one, made by putting other elements into a structure from the Materials Project or the Crystallography Open Database and relaxing it with the learned potential PET-OMat"}, "ground_state": {"method": "r²SCAN", "program": "dft", "energy_above_hull_meV_per_atom": 0, "magnetic_order": "none"}, "notes_on_the_results": {"notes": ["Every transition is moved up by 1.17 eV, which makes the least direct gap 4.12 eV, as in HSE06. The band gap in HSE06 is 3.99 eV, and without phonons nothing is absorbed between the two.", "The transition across r²SCAN's least direct gap, at Γ, is forbidden or nearly so: its Kane energy 2|p|²/m is under 0.01 eV. The first transition at that point whose mean Kane energy is 1 eV or more lies 0.94 eV higher.", "Direct absorption that is under 1 per μm, but can still matter in a thick piece, begins at the least direct gap of 4.12 eV.", "Some polarisation reaches 1 per μm at 4.64 eV, and at 5.04 eV all of them do, a spread of 0.40 eV. The first polarisation lies at 6° from a and the last at 30° from c, 73° apart.", "Up to 11 eV, the mean ε₂, smoothed by 0.1 eV, has peaks of 1.7 at 6.7 eV and 4.4 at 9.6 eV."]}, "run_times": {"this_property": ["HSE06 single point with band energies (12 atoms, 84 k-points, bands at 7 k-points): 22 s on 16 vCPUs (Intel Xeon).", "r²SCAN single point with independent-particle optics (12 atoms, 135 k-points, 83 bands, k·p interpolation between the k-points): 77 s on 4 vCPUs (Intel Xeon).", "r²SCAN single point with independent-particle optics (12 atoms, 135 k-points, 1 k-point for the optics, 19 empty bands): 17 s on 4 vCPUs (Intel Xeon).", "Together these used 12 vCPU-minutes."]}}